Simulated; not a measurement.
{"formula": "Cs2V2O5", "space_group": "C2/m", "property": "refractive index and optical absorption", "method": {"name": "r²SCAN+U by independent particles, moved to HSE06's gap, without excitons, local fields, phonons or spin–orbit coupling", "program": "dft", "known_error": "We have no test on magnets, and in our tests on 54 other crystals with direct gaps over 1.2 eV, it missed the refractive index measured below the gap by 3% on average."}, "notes": ["In a magnet one shift for all transitions is crude, and those within an ion's own shell, which colour many such crystals, are missing.", "The onsets share the error of HSE06's gap. In our tests on seven magnetic oxides of Ti or V, HSE06's gap was 0.9 to 2.2 eV wider than the measured one.", "The remaining notes are on the crystal's structure and ground state.", "r²SCAN+U can choose the wrong magnetic order, or give one to a crystal that really has none.", "A U can give moments to a compound with one d electron that really has none, as it does the metal SrVO₃, and VO₂, whose ions really pair."], "structure": {"cell": {"a": 11.048, "b": 3.883, "c": 7.513, "beta": 102.24}, "sites": [["Cs", "4i", 0.3995, 0, 0.6647], ["V", "4i", 0.1482, 0, 0.9143], ["O", "2a", 0, 0, 0], ["O", "4i", 0.1233, 0, 0.6879], ["O", "4i", 0.3211, 0, 0.0274]], "relaxed_in": "r²SCAN+U (U = 1 eV on V)", "starting_structure": "a calculated one from the Open Quantum Materials Database"}, "values": {"refractive_index_at_long_wavelengths": 1.93, "electronic_permittivity": 3.73, "refractive_index_at_589_nm": 1.99, "refractive_index_at_589_nm_by_polarisation": {"along b": 1.97, "perpendicular to the bc plane": 1.98, "along c": 2.02}, "birefringence_at_long_wavelengths": 0.078, "birefringence_at_589_nm": 0.052, "abbe_number": 19, "onset_of_direct_absorption_at_1_per_μm_eV": 3.32, "onset_above_band_gap_eV": 0.14, "onset_of_direct_absorption_at_10_per_μm_eV": 3.42, "direct_absorption_at_589_nm_per_μm": 0, "efficiency_of_an_ideal_solar_cell_0.5_μm_thick_by_direct_absorption_percent": 2.0}, "ground_state": {"method": "r²SCAN+U", "program": "dft", "energy_above_hull_meV_per_atom": 44, "magnetic_order": "antiferromagnetic"}, "notes_on_the_results": {"notes": ["Every transition is moved up by 1.55 eV, which makes the least direct gap 3.30 eV, as in HSE06. The band gap in HSE06 is 3.18 eV, and without phonons nothing is absorbed between the two.", "The transition across r²SCAN+U's least direct gap is weak: its Kane energy 2|p|²/m is 0.01 eV, as a mean over polarisations. No transition at that point up to 3.0 eV higher has a mean Kane energy of 1 eV.", "Some polarisation reaches 1 per μm at 3.30 eV, and at 3.39 eV all of them do, a spread of 0.08 eV. The first polarisation lies at 18° from a and the last at 51° from c, 69° apart.", "Up to 10 eV, the mean ε₂, smoothed by 0.1 eV, has 6 peaks, of which the lowest in energy and the most prominent are 1.5 at 3.5 eV, 1.1 at 4.0 eV, 3.8 at 7.0 eV and 4.5 at 9.1 eV.", "Sunlight (AM1.5G) offers 1.1 mA/cm² above the band gap of 3.18 eV, of which a film 500 nm thick on a mirror, with no reflection at its front, absorbs 0.8 by direct transitions. With only the radiative loss of a perfect absorber with that gap, a film's efficiency would be 2.0%."]}, "run_times": {"this_property": ["HSE06 single point with band energies (18 atoms, 30 k-points, bands at 9 k-points, spin-polarised): 89 s on 16 vCPUs (Intel Xeon).", "r²SCAN+U single point with independent-particle optics (18 atoms, 120 k-points, 157 bands, k·p interpolation between the k-points, spin-polarised): 1.8 min on 16 vCPUs (Intel Xeon).", "r²SCAN+U single point with independent-particle optics (18 atoms, 120 k-points, 1 k-point for the optics, 48 empty bands, spin-polarised): 45 s on 16 vCPUs (Intel Xeon).", "Together these used 64 vCPU-minutes."]}}